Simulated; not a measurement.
{"formula": "ZrCr2", "space_group": "Cmcm", "property": "magnetic ground state among collinear orders", "method": {"name": "r²SCAN", "program": "dft", "known_error": "On metals of V to Ni other than oxides and halides in our tests, it told rightly whether a magnet has a net moment or is an antiferromagnet in 82 of 96, made strong magnets' net moments 14% too large on average, and gave moments to 13 of 22 that have no magnetic order. Its competing phases and elements may have used one too. Put on one zero, their energies agreed within 0.13 meV per atom in nine of ten, but about one magnetic run in fifty ended in another state."}, "notes": ["The moments are spins alone, and a site's is that within a sphere whose radius is about 0.4 of its atom's shortest bond.", "A label such as Cr1 counts that element's sites, in the structure's order.", "Moments that are too large can reverse the polarisation's sign, as they do in iron.", "A real form can lie above another if it is made at high pressure or temperature. DFT can also misrank two forms, as r²SCAN puts rutile above anatase, and hcp Co above bcc.", "r²SCAN puts the magnetic metals Cr, Fe and Co too low in energy beside many of their compounds, so one that has been made can seem unstable, most of all where that element is among its competing phases.", "In our tests r²SCAN made most magnetic metals' net moments too large, a few by over half. A weak moment can be several times too large, and even a large one may not be real.", "r²SCAN's large moments on Cr made several metals' volumes over 5% too large in our tests."], "caution": "Some of these results are doubtful; see the notes after them.", "values": {"magnetic_order": "ferrimagnetic", "kind_of_order_is_decided_in_this_method": true, "net_moment_μB_per_formula_unit": 0.14, "magnetisation_T": 0.033, "site_moments_μB": {"Zr": -0.05, "Cr1": -2.55, "Cr2": -2.46, "Cr3": 2.64}, "spin_polarisation_at_fermi_level_percent": -5, "list_of_orders": [{"order": "the ground state's order (spins opposed in 2/3 of the Cr–Cr pairs at 2.56 Å, 2/3 at 2.63 Å, 2/3 at 4.49 Å and 2/3 at 4.55 Å)", "energy_meV_per_magnetic_atom": -144}, {"order": "spins opposed in 2/3 of the Cr–Cr pairs at 2.56 Å, 2/3 at 2.63 Å, 4/9 at 4.49 Å and none at 4.55 Å", "energy_meV_per_magnetic_atom": -95}, {"order": "spins opposed in 2/3 of the Cr–Cr pairs at 2.56 Å, 4/9 at 2.63 Å, 4/9 at 4.49 Å and 1/3 at 4.55 Å", "energy_meV_per_magnetic_atom": -32}, {"order": "spins opposed in none of the Cr–Cr pairs at 2.56 Å, 2/3 at 2.63 Å, 2/3 at 4.49 Å and none at 4.55 Å (1.0 to 2.6 μB on Cr)", "energy_meV_per_magnetic_atom": 0}]}, "structure": {"cell": {"a": 5.4, "b": 8.618, "c": 8.578}, "sites": [["Zr", "8f", 0, 0.3322, 0.0627], ["Cr", "4a", 0, 0, 0], ["Cr", "4c", 0, 0.8193, 0.25], ["Cr", "8g", 0.2493, 0.077, 0.25]], "relaxed_in": "r²SCAN", "starting_structure": "a measured one from the Crystallography Open Database"}, "ground_state": {"method": "r²SCAN", "program": "dft", "energy_above_hull_meV_per_atom": 135}, "notes_on_the_results": {"notes": ["By their coarse meshes of k-points, the list's energies can be several meV off.", "The polarisation is averaged over about 0.1 eV, and is negative since it favours the minority spin.", "Its volume ends 7% larger than in the measured structure from which it began, which is beyond the usual error.", "The crystal's relaxation began in space group P6_3/mmc with 12 atoms in the primitive cell, and didn't keep that symmetry.", "Another structure of this formula, one from the Materials Project in space group I4_1/amd, lies 16 meV per atom below the crystal.", "Spins are opposed in all of the Cr2–Cr3 pairs at 2.49 Å and in all at 2.60 Å.", "This is the lowest state found from 39 collinear starts. The list's distances and energies, per Cr, are from rougher runs with fewer k-points, on one structure from earlier in the search, far from the final one. With the two compared states relaxed and with the full k-points, this state lies 97 meV per Cr below the state without moments. The list leaves out further states, from +14.6 up.", "By our own fit to the orders' energies, the couplings compete. So a non-collinear order, which this search leaves out, is likely to be lower."]}}